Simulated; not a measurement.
{"formula": "Sr3Pd6Ga2", "space_group": "Im-3m", "property": "Bader charges", "method": {"name": "r²SCAN, with Bader's analysis of the density", "program": "our DFT code", "known_error": "In our tests on over 100 crystals, our DFT code's and VASP's mean charges of an element differed by 0.01 e in the median, and by about 0.3 e at most, in perchlorates, where our DFT code's match a calculation with all the electrons."}, "notes": ["A Bader charge is not an oxidation state: in a salt it's usually smaller, and in an alloy it also counts how the atoms share the space.", "Our own script averages the atoms' charges, and gives any maximum of the density on a bond between two like atoms of a non-metal or metalloid to those atoms.", "Electrons between the atoms, as in an electride, count as an atom's unless the density has a maximum there."], "structure": {"cell": {"a": 9.726}, "sites": [["Sr", "12e", 0.3011, 0, 0], ["Pd", "24h", 0, 0.32, 0.32], ["Ga", "8c", 0.25, 0.25, 0.25]], "relaxed_in": "r²SCAN", "starting_structure": "a calculated one from the Alexandria database"}, "values": {"mean_charges_e": {"Sr": 1.29, "Pd": -0.67, "Ga": 0.17}, "mean_basin_volumes_Å3": {"Sr": 20.0, "Pd": 21.5, "Ga": 18.3}, "electrons_outside_the_atoms_per_formula_unit": 0.18}, "ground_state": {"method": "r²SCAN", "program": "our DFT code", "energy_above_hull_meV_per_atom": 36, "magnetic_order": "none"}, "notes_on_the_results": {"notes": ["The density has maxima away from the nuclei, whose 0.18 electrons per formula unit belong to no atom."]}, "run_times": {"this_property": ["Our DFT code, r²SCAN single point with Bader charges (22 atoms, 6×6×6 k-mesh): 87 s on 4 vCPUs (Intel Xeon)."]}}